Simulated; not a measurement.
{"formula": "MgSnSb2", "space_group": "I-42d", "property": "point defect", "of": {"defect": "interstitial Sn"}, "method": {"name": "HSE06 supercell at one k-point, with the atoms held where r²SCAN+rVV10 left them after a search in PBEsol, and corrected for its size", "program": "VASP 6.6.1, with our DFT code for the band gap and the permittivities, and pydefect 0.10.1 for the correction", "known_error": "This sort of defect wasn't checked systematically, but donors' levels deeper than 0.1 eV were 0.3 eV from measured ones on average, and anion vacancies' 0.5 eV."}, "notes": ["Charges from +4 to 0 were calculated, in a supercell of 48 atoms whose images lie 12.2 Å apart. There, at one mean-value k-point, away from Γ, VASP relaxed 21 defect structures with PBEsol, and then, with r²SCAN+rVV10, the best at each charge that the defect held. A relaxation stops, often at its first step in the second functional, once it is predicted to gain under 4 meV more in the first or 8 meV in the second, and that gain is counted. One that runs out of steps may have up to 50 meV left. The size correction (after Kumagai and Oba) uses a static permittivity of 13.3 to 14.1 by axis.", "Each charge's spin was chosen at a k-point that splits degenerate levels, and in PBEsol unless another came close there, so a higher one may be the true one. Only its likeliest places were calculated, so a lower one may have been missed. Only the nearest neighbours are listed, so longer bonds may be left out.", "The remaining notes are on the crystal's structure and ground state.", "Without spin–orbit coupling, a narrow gap in r²SCAN+rVV10 of a compound of Sb, Te, Hg or Tl can be too wide as well as too narrow.", "With spin–orbit coupling a gap in r²SCAN+rVV10 is usually too narrow, so it needn't be nearer the real one than the gap without."], "caution": "Some of these results are doubtful; see the notes after them.", "structure": {"cell": {"a": 6.538, "c": 12.842}, "sites": [["Mg", "4a", 0, 0, 0], ["Sn", "4b", 0, 0, 0.5], ["Sb", "8d", 0.249, 0.25, 0.125]], "relaxed_in": "r²SCAN+rVV10", "starting_structure": "a calculated one, made by putting other elements into a structure from the Materials Project or the Crystallography Open Database and relaxing it with the learned potential PET-OMat"}, "values": {"host_band_gap_eV": 1.02, "stable_charges": [2, 1, 0], "further_charges_may_be_stable": true, "transition_levels": [{"charges": "+2/+1", "above_valence_band_eV": 0.64, "below_conduction_band_eV": 0.38}, {"charges": "+1/0", "above_valence_band_eV": 0.79, "below_conduction_band_eV": 0.24}]}, "ground_state": {"method": "r²SCAN+rVV10", "program": "our DFT code", "energy_above_hull_meV_per_atom": 22, "magnetic_order": "none"}, "notes_on_the_results": {"notes": ["VASP then ran HSE06 on three of the defect's structures and on the perfect cell, with the atoms held. Those are the states that were stable in r²SCAN or might become so, and the hybrid hasn't tested any other charge. The valence-band top is the perfect cell's highest level, moved by r²SCAN's step from its k-point to the true top, and the gap of 1.0 eV is HSE06's by our DFT code. These values leave out spin–orbit coupling, which narrows the ground state's gap by 0.18 eV.", "As the Fermi level rises through the gap, the defect's charge goes from +2 to +1, then 0. (+2/+1) lies 0.64 eV above the valence-band top and 0.38 eV below the conduction-band bottom. (+1/0) lies 0.79 eV above the valence-band top and 0.24 eV below the conduction-band bottom. No negative state was found to be stable in the gap.", "Counting from the valence-band top, the study from r²SCAN+rVV10's energies, in the same gap, has (+2/+1) at 0.50 eV; (+1/0) at 0.65 eV.", "At a charge of +2, it has 2 Mg at 3.03 Å, 2 Sn at 3.18 Å and 6 Sb at 3.17 to 3.28 Å. At a charge of +1, with one unpaired electron and 70% of the atoms' spin on three Sn and two Sb, it has 2 Mg at 2.99 to 3.04 Å, 6 Sb at 3.01 to 3.33 Å and 2 Sn at 3.27 Å. At a charge of 0, it has 6 Sb at 2.92 to 3.41 Å, 2 Mg at 2.95 to 3.02 Å and 2 Sn at 3.37 Å, and 2 Sn atoms have moved 0.6 to 0.8 Å away from it.", "No run was made at a negative charge, since the search stops where PBEsol shows no level of the defect's own for more electrons, so such a state isn't ruled out.", "The charge +1 is stable by only 0.08 eV, which is within this method's error, so it may not be stable at all."]}, "run_times": {"this_property": ["Our DFT code, r²SCAN single point, 2 runs (8 atoms): 6 s (32 k-points) and 10 s (147 k-points) on 4 vCPUs.", "Our DFT code, r²SCAN single point with band energies, 3 runs (8 atoms, 75 k-points): from 5 s (bands at 4 k-points) to 23 s (bands at 61 k-points) on 4 vCPUs, summing to 37 s.", "Our DFT code, HSE06 single point with band energies (8 atoms, 75 k-points, bands at 2 k-points): 45 s on 16 vCPUs (AMD EPYC).", "Our DFT code, r²SCAN DFPT Γ-point phonons, permittivity and Born charges with their ground state (8 atoms, 75 k-points, further k-points of its own for the field's response): 1.9 min on 4 vCPUs (AMD EPYC 9R45).", "pydefect, finite-size charge corrections, 19 runs: 2 to 3 s each on 4 vCPUs, summing to 42 s.", "Its runs, timed or not, include those on the perfect crystal, and the semilocal search for the defect's structures."]}}